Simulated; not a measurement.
{"formula": "Cs2Pa3O8", "space_group": "C2/m", "property": "band gap", "method": {"name": "HSE06, without phonons or spin–orbit coupling", "program": "dft", "known_error": "We have no test on such magnets, and in our tests on 44 magnetic insulators of 3d metals HSE06 missed the measured gap by 0.7 eV on average."}, "notes": ["The least direct gap is taken within one spin.", "Spin–orbit coupling, which is left out, splits the 5f bands of protactinium, and may change this gap markedly.", "HSE06 with spin–orbit coupling isn't set up here for magnets.", "Coordinates of k are in the reciprocal axes of the conventional cell.", "The remaining notes are on the crystal's structure and ground state.", "Few compounds of Pa have been made, so a missing competing phase is likelier than usual.", "r²SCAN can give a metal moments that are too large, or that the real one lacks, and can choose the wrong order."], "caution": "Some of these results are doubtful; see the notes after them.", "structure": {"cell": {"a": 14.136, "b": 7.163, "c": 6.105, "beta": 109.79}, "sites": [["Cs", "4i", 0.2847, 0, 0.8389], ["Pa", "2a", 0, 0, 0], ["Pa", "4h", 0, 0.2581, 0.5], ["O", "4i", 0.078, 0, 0.3973], ["O", "4i", 0.4109, 0, 0.5242], ["O", "8j", 0.078, 0.2106, 0.8713]], "relaxed_in": "r²SCAN", "starting_structure": "a calculated one from the Alexandria database"}, "values": {"band_gap_eV": 0.58, "gap_type": "indirect", "valence_top_at": "zone-boundary point k = (0.5, 0.5, −0.5)", "conduction_bottom_at": "zone-boundary point k = (0.5, 0.5, 0)", "least_direct_gap_eV": 0.66, "least_direct_gap_at": "zone-boundary point k = (0.5, 0.5, 0)", "band_gap_with_spin_orbit_eV": null, "sizes_of_the_largest_moments_within_atomic_spheres_μB": {"Pa": 0.64}}, "ground_state": {"method": "r²SCAN", "program": "dft", "energy_above_hull_meV_per_atom": 107, "band_gap_eV": 0.0, "band_gap_with_spin_orbit_eV": 0.0, "magnetic_order": "ferromagnetic", "kind_of_order_is_decided_in_this_method": false}, "notes_on_the_results": {"notes": ["Both edges belong to the majority spin.", "HSE06's state is the lower of two that were found with the d or f orbitals filled differently, by 2 meV per atom.", "The structure was relaxed as a metal's, since r²SCAN leaves it no gap.", "The remaining notes are on the crystal's structure and ground state.", "The magnetic order is undecided, since the lowest states are too close to rank with confidence.", "r²SCAN puts the filled 5f levels of protactinium too high and the empty ones too low, which can close a gap, and then makes its magnetic order unreliable. Such salts are usually insulators, so the real crystal may well have a gap."]}, "run_times": {"this_property": ["HSE06 single point with band energies (13 atoms, 60 k-points, bands at 6 k-points, spin-polarised): 15 min on 16 vCPUs (Intel Xeon).", "HSE06 single point with band energies, 2 runs (13 atoms, 60 k-points, spin-polarised): 4.3 min (bands at 6 k-points) and 6.1 min (bands at 8 k-points) on 32 vCPUs (Intel Xeon).", "PBEsol+U single point, 2 runs (13 atoms, 8 k-points, spin-polarised): 20 to 32 s each on 4 vCPUs (Intel Xeon).", "PBEsol+U search for the lowest filling of the orbitals (13 atoms, 8 k-points, spin-polarised, light settings): 94 s on 4 vCPUs (Intel Xeon).", "Together these used 9.7 vCPU-hours."]}}